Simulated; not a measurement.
{"formula": "AgAlSe2", "space_group": "I-42d", "property": "lattice thermal conductivity", "of": {"temperature_K": 300}, "method": {"name": "the phonons' Boltzmann equation with three-phonon, four-phonon and isotope scattering, and wave-like tunnelling between branches, on forces from r²SCAN", "program": "The DFT code, phono3py 4.13 and FourPhonon 1.3, with our own scripts for the force constants", "known_error": "In our test of r²SCAN near 300 K on 7 crystals with such strongly damped phonons, it was typically a factor of 1.4 from the measured value, and mostly too low."}, "notes": ["The conductivity is a mean over directions, for the perfect lattice as it is at 0 K, whether or not that survives to this temperature.", "The force constants were fitted to the forces in 140 randomly displaced supercells, with Born charges found by perturbation theory with r²SCAN.", "The strongest bonds set the cubic forces' share, which says little of a loosely held atom.", "The carriers' medians are weighted by the heat that each mode carries, and that of the free path needn't be the product of the other two. These medians follow whichever modes still carry the heat, so more scattering can raise them.", "Branches are counted from the lowest at each wavevector.", "The phonons' mesh has 1,210 wavevectors, and a listed mode's share of the heat is that of all its equivalent wavevectors together. The modes nearest Γ also stand for the longer waves that the mesh misses, so their shares, and those of the lowest frequencies, depend on the mesh. The four-phonon rates are sampled at random, so the lifetime and share of a mode that is scattered mostly that way can be far off.", "Tunnelling between branches is in the conductivity, and is left out of the shares of the heat and of the medians. Tunnelling isn't calculated again for any figure in grains, with one isotope or without four-phonon scattering.", "The grains' walls are taken to scatter every phonon.", "Wavevectors q are in the reciprocal axes of the conventional cell.", "The remaining notes are on the crystal's structure and ground state.", "r²SCAN puts Cu's and Ag's filled d levels too high, so such a compound's gap is typically 0.6 to 1.1 eV too narrow, and can close."], "caution": "Some of these results are doubtful; see the notes after them.", "values": {"conductivity_W_per_m_K": 0.85, "conductivity_by_axis_W_per_m_K": {"a": 0.91, "b": 0.91, "c": 0.73}, "isotopically_pure_conductivity_W_per_m_K": 0.85, "conductivity_in_100_nm_grains_W_per_m_K": 0.67, "lattice_thermal_diffusivity_mm2_per_s": 0.54, "isochoric_heat_capacity_MJ_per_m3_K": 1.56, "heat_carriers": {"median_free_path_nm": 9.5, "median_speed_km_per_s": 1.4, "median_lifetime_ps": 6.1, "percent_of_heat_capacity_that_carries_half_the_heat": 0.91}, "frequency_below_which_heat_is_carried_cm-1": {"50%": 31, "90%": 143}, "percent_of_heat_by_frequency_cm-1": {"0 to 50": 72, "50 to 100": 10, "100 to 150": 8, "150 to 200": 2, "200 to 250": 1, "250 to 300": 0, "300 to 350": 0, "350 to 400": 5}, "percent_of_heat_by_branch": {"1": 22, "2": 25, "3": 12, "4": 6, "5": 11, "6": 4, "7 to 24": 21}, "modes_that_carry_the_most_heat": [{"branch": 2, "at": "q = (1/11, 0, 0)", "equivalent_wavevectors": 4, "frequency_cm-1": 10, "speed_km_per_s": 2.0, "lifetime_ps": 170, "percent_of_heat": 10.8}, {"branch": 1, "at": "q = (1/11, 0, 1/5)", "equivalent_wavevectors": 8, "frequency_cm-1": 12, "speed_km_per_s": 1.5, "lifetime_ps": 78, "percent_of_heat": 5.3}, {"branch": 3, "at": "q = (1/11, 0, 0)", "equivalent_wavevectors": 4, "frequency_cm-1": 20, "speed_km_per_s": 3.9, "lifetime_ps": 14, "percent_of_heat": 3.5}, {"branch": 1, "at": "q = (1/11, 1/11, 1/5)", "equivalent_wavevectors": 8, "frequency_cm-1": 15, "speed_km_per_s": 1.4, "lifetime_ps": 48, "percent_of_heat": 2.8}, {"branch": 3, "at": "q = (0, 0, 1/5)", "equivalent_wavevectors": 2, "frequency_cm-1": 22, "speed_km_per_s": 3.4, "lifetime_ps": 24, "percent_of_heat": 2.7}, {"branch": 1, "at": "q = (1/11, 1/11, 0)", "equivalent_wavevectors": 4, "frequency_cm-1": 11, "speed_km_per_s": 1.6, "lifetime_ps": 63, "percent_of_heat": 2.2}, {"branch": 5, "at": "q = (1/11, 1/11, 1/5)", "equivalent_wavevectors": 8, "frequency_cm-1": 40, "speed_km_per_s": 2.9, "lifetime_ps": 7.7, "percent_of_heat": 1.8}, {"branch": 1, "at": "q = (1/11, 0, 0)", "equivalent_wavevectors": 4, "frequency_cm-1": 10, "speed_km_per_s": 1.8, "lifetime_ps": 32, "percent_of_heat": 1.7}], "heat_capacity_weighted_anharmonic_linewidth_percent_of_frequency": 4.4, "cubic_forces_at_classical_thermal_displacements_percent_of_harmonic": 22, "four_phonon_percent_of_heat_carrying_phonons_scattering": 35, "tunnelling_percent_of_conductivity": 15}, "structure": {"cell": {"a": 6.001, "c": 10.935}, "sites": [["Ag", "4a", 0, 0, 0], ["Al", "4b", 0, 0, 0.5], ["Se", "8d", 0.2875, 0.25, 0.125]], "relaxed_in": "r²SCAN", "starting_structure": "a measured one from the Crystallography Open Database"}, "ground_state": {"method": "r²SCAN", "program": "dft", "energy_above_hull_meV_per_atom": 0, "magnetic_order": "none"}, "notes_on_the_results": {"notes": ["The conductivity would be 63% higher without four-phonon scattering, and unchanged in the relaxation-time approximation.", "Our own correction for the longest sound waves, which phono3py's mesh samples poorly, gives 11% of the conductivity.", "At 300 K its phonons are strongly damped. Heat then also shifts their frequencies, which is left out, and can change the value by a third or more.", "A separate calculation of its harmonic spectrum, by frozen waves, found no imaginary mode at its own wavevectors."]}, "run_times": {"this_property": ["Drawing of randomly displaced supercells: 1 s on 4 vCPUs (AMD EPYC).", "r²SCAN single point, 70 runs: from 10 s to 35 s (both of those: 32 atoms, 12 k-points) on 16 vCPUs, summing to 19 min.", "r²SCAN single point, 74 runs: from 13 s (24 atoms, 9 k-points) to 44 s (40 atoms, 6 k-points) on 4 vCPUs (AMD EPYC), summing to 30 min.", "r²SCAN DFPT permittivity and Born charges with their ground state (8 atoms, 75 k-points, 672-point k-mesh for the field's response in a reduced basis): 4.2 min on 16 vCPUs (AMD EPYC).", "phono3py and FourPhonon, phonon Boltzmann transport with three-phonon scattering and randomly sampled four-phonon processes, after a fit of force constants to given forces (8 atoms, 1,210 three-phonon q-points): 3.4 min on 16 vCPUs (AMD EPYC).", "Together these used 9.2 vCPU-hours."]}}